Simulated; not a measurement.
{"formula": "BeTe", "space_group": "P6_3mc", "property": "elastic stiffness", "method": {"name": "r²SCAN, from the stresses under strains of about 1% with the atoms relaxed, at 0 K", "program": "dft", "known_error": "In our tests of r²SCAN on semiconductors and insulators without moments, the bulk modulus was typically 6% from the measured one (167 crystals), and the shear modulus 4%, mostly too high (57)."}, "notes": ["The constants are the independent ones, in Voigt's notation, with x along a and y in the plane of a and b.", "The first three moduli are a polycrystal's, as Hill's means of Reuss's and Voigt's bounds, and they give the sound speeds and the Debye temperature. The hydrostatic bulk modulus is a single crystal's, in the limit of zero pressure. The minimum conductivity is Cahill's estimate of what vibrations alone would carry in the same solid fully disordered, at high temperature, and isn't the crystal's.", "An elastically stable crystal can still have unstable vibrations.", "The values leave out spin–orbit coupling.", "The remaining notes are on the crystal's structure and ground state.", "The gap in r²SCAN is typically 20 to 30% too narrow, by our tests.", "With spin–orbit coupling a gap in r²SCAN is usually too narrow, so it needn't be nearer the real one than the gap without."], "values": {"bulk_modulus_GPa": 58.9, "shear_modulus_GPa": 42.4, "young_modulus_GPa": 103, "poisson_ratio": 0.21, "elastically_stable": true, "elastic_constants_GPa": {"C11": 120, "C12": 33.6, "C13": 20.6, "C33": 140, "C44": 35.3}, "density_g_per_cm3": 5.01, "hydrostatic_bulk_modulus_GPa": 58.9, "bulk_modulus_bounds_GPa": [58.9, 58.9], "shear_modulus_bounds_GPa": [41.7, 43.2], "universal_anisotropy_index": 0.18, "bulk_over_shear_modulus": 1.39, "young_moduli_along_x_y_z_GPa": [109, 109, 135], "linear_compressibilities_along_x_y_z_per_TPa": [5.77, 5.77, 5.43], "longitudinal_sound_speed_km_per_s": 4.8, "transverse_sound_speed_km_per_s": 2.91, "mean_sound_speed_km_per_s": 3.22, "debye_temperature_K": 339, "minimum_lattice_thermal_conductivity_W_per_m_K": 0.74}, "measured": ["Measured on BeTe (F-43m): bulk modulus 66.8 GPa.", "Measured on BeTe (zinc blende (B3), F-43m): bulk modulus 66.8 GPa (powder, 300 K).", "Measured on BeTe (zincblende, F-43m): density 5.09 g/cm³ (calculated density).", "Measured on BeTe (F-43m): density 5.09 g/cm³."], "structure": {"cell": {"a": 3.987, "c": 6.582}, "sites": [["Be", "2b", "1/3", "2/3", 0], ["Te", "2b", "1/3", "2/3", 0.3736]], "relaxed_in": "r²SCAN", "starting_structure": "a calculated one from the Materials Project"}, "ground_state": {"method": "r²SCAN", "program": "dft", "energy_above_hull_meV_per_atom": 6, "magnetic_order": "none"}, "notes_on_the_results": {"notes": ["The remaining notes are on the crystal's structure and ground state.", "The crystal lies 6 meV per atom above another structure of this formula, one from the Materials Project in space group F-43m."]}, "run_times": {"this_property": ["r²SCAN relaxation in a fixed cell for the elastic constants, 4 runs (4 atoms, 320 k-points): from 7 s (2 steps) to 23 s (3 steps) on 4 vCPUs (AMD EPYC), summing to 54 s."]}}